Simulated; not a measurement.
{"formula": "CaFe2AsN", "space_group": "Cmcm", "property": "relaxed structure and formation energy", "method": {"name": "r²SCAN", "program": "dft", "known_error": "On magnetic metals in our tests, it missed measured formation enthalpies by 0.08 eV per atom and volumes by 2% on average. Its competing phases and elements may have used one too. Put on one zero, their energies agreed within 0.13 meV per atom in nine of ten, but about one magnetic run in fifty ended in another state."}, "notes": ["A learned potential took the relaxation's first steps, and DFT finished it. No distortion of lower symmetry was looked for, except any that an order of spins or orbitals brings, so the crystal may be unstable against one.", "The hull is built from a list of measured and predicted phases of these elements, in the same method. Most of those were relaxed by a learned potential and then loosely by DFT, which in a few left the potential's cell as it was.", "In our tests the cohesive energies of 22 transition metals missed by 0.4 eV per atom on average, and a compound carries its elements' errors in proportion.", "Our list of phases has no other structure of this formula, so none was compared.", "r²SCAN can give a metal moments that are too large, or that the real one lacks, and can choose the wrong order."], "caution": "Some of these results are doubtful; see the notes after them.", "structure": {"cell": {"a": 3.627, "b": 10.995, "c": 7.214}, "sites": [["Ca", "4c", 0, 0.4635, 0.25], ["Fe", "8f", 0, 0.1623, 0.049], ["As", "4c", 0, 0.7349, 0.25], ["N", "4a", 0, 0, 0]], "relaxed_in": "r²SCAN", "before_relaxation": {"source": "a calculated one from the Alexandria database", "space_group": "Cmcm", "cell": {"a": 3.74, "b": 10.58, "c": 6.837}, "sites": [["Ca", "4c", 0, 0.4547, 0.25], ["Fe", "8f", 0, 0.1599, 0.0547], ["As", "4c", 0, 0.7305, 0.25], ["N", "4a", 0, 0, 0]]}}, "values": {"formation_energy_eV_per_atom": -0.68, "energy_above_hull_meV_per_atom": 0, "cohesive_energy_eV_per_atom": 4.49, "band_gap_eV": 0.0, "states_at_fermi_level_per_eV_per_atom": 0.06, "unenhanced_sommerfeld_coefficient_mJ_per_K2_per_mol_of_atoms": 0.15, "density_g_per_cm3": 5.56, "volume_Å3_per_atom": 14.38, "magnetic_order": "antiferromagnetic", "kind_of_order_is_decided_in_this_method": true, "net_moment_μB_per_formula_unit": 0.0, "dimensions_of_bonding": 3, "is_polar": false, "nearest_neighbours_Å": {"Fe–N": 1.82, "Fe–As": 2.43, "Ca–N": 2.59}, "neighbours": {"Ca": "4 N at 2.59 Å and 3 As (1 at 2.98 and 2 at 3.10 Å)", "Fe": "1 N at 1.82 Å, 3 As (1 at 2.43 and 2 at 2.46 Å) and 3 Fe (2 at 2.74 and 1 at 2.90 Å) [FeNAs₃ tetrahedron, angles 95 to 116°]", "As": "6 Fe (2 at 2.43 and 4 at 2.46 Å) and 3 Ca (1 at 2.98 and 2 at 3.10 Å)", "N": "2 Fe at 1.82 Å (180° apart) and 4 Ca at 2.59 Å"}, "shortest_distances_of_other_pairs_Å": {"Ca–Fe": 3.14, "Ca–Ca": 3.63}, "lowest_mixture_of_other_formulas": [{"formula": "Ca2Fe2As2N", "space_group": "C2/m", "share_of_atoms": 0.7, "formation_energy_eV_per_atom": -0.887, "structure_is_from": "Alexandria"}, {"formula": "FeN", "space_group": "F-43m", "share_of_atoms": 0.171, "formation_energy_eV_per_atom": -0.15, "structure_is_from": "the Materials Project"}, {"formula": "Fe8N", "space_group": "I4/mmm", "share_of_atoms": 0.129, "formation_energy_eV_per_atom": -0.06, "structure_is_from": "the Materials Project"}], "energy_above_that_mixture_meV_per_atom": -26}, "notes_on_the_results": {"notes": ["The states at the Fermi level are averaged over about 0.1 eV. Its bands overlap so little that this average may be what gives it most of them, so they and the Sommerfeld coefficient are only rough.", "Through its 3 As and 4 N, Ca shares faces with 2 Ca, edges with 2 Ca and 10 Fe, and corners with 8 Ca and 6 Fe. Through its 3 As and 1 N, Fe shares edges with 5 Ca and 3 Fe, and corners with 3 Ca and 10 Fe (Fe–As/N–Fe 95 to 180°).", "The formation energy is relative to fcc Ca, ferromagnetic bcc Fe, black As (not its usual form) and N₂ molecules.", "The relaxed crystal is itself among the listed phases, one from Alexandria.", "It has no gap, as the valence and conduction bands overlap, by at least 0.05 eV.", "Its bands, in r²SCAN, touch or overlap only slightly, and that functional can close a real gap."]}, "run_times": {"relaxation_and_ground_state": ["The learned potential PET-OMat, first guess at the structure, which DFT may not use (10 atoms): 10 s on 4 vCPUs (Intel Xeon).", "r²SCAN single point, 14 runs (10 atoms): from 16 s (72 k-points, spin-polarised) to 46 s (384 k-points, spin-polarised, light settings) on 4 vCPUs (AMD EPYC), summing to 8.0 min.", "r²SCAN single point, 21 runs (spin-polarised): from 10 s (10 atoms, 300 k-points, light settings) to 30 s (20 atoms, 200 k-points, light settings) on 16 vCPUs (AMD EPYC), summing to 6.4 min.", "r²SCAN relaxation, 14 runs (spin-polarised): from 13 s (20 atoms, 60 k-points, 3 steps) to 54 s (10 atoms, 750 k-points, 6 steps) on 16 vCPUs (AMD EPYC), summing to 6.5 min.", "r²SCAN relaxation, with its SCF unconverged (10 atoms, 300 k-points, spin-polarised): 2.8 min on 16 vCPUs (AMD EPYC).", "r²SCAN relaxation (10 atoms, 300 k-points, spin-polarised, 9 steps): 14 min on 16 vCPUs (AMD EPYC).", "r²SCAN single point with band energies, 4 runs (20 atoms, 300 k-points, spin-polarised): from 23 s (bands at 23 k-points) to 43 s (bands at 86 k-points) on 16 vCPUs (AMD EPYC), summing to 1.9 min.", "Together these used 8.9 vCPU-hours."]}}